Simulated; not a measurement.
{"formula": "Ti3C2N", "space_group": "Immm", "property": "electron–phonon coupling and superconductivity", "method": {"name": "Harmonic phonons and their coupling to the electrons by linear response in r²SCAN, without spin–orbit coupling, and then the isotropic Eliashberg equations, with an assumed μ* of 0.13, the conventional value (arXiv:cond-mat/9604124), which we take at the phonons' root mean square energy", "program": "dft", "known_error": "In our tests on 39 superconductors it gave 0.3 to 5.5 times the measured transition temperature, and typically 1.3 times, on 20 its λ was typically 1.5 times the value inferred from experiment, and a few metals that hardly superconduct, or don't, got transitions of up to 12 K."}, "notes": ["The mesh of phonons stands for a supercell 12 Å wide. The electrons' smearing of 0.4 eV, with which the phonons were calculated, can hide a weak charge-density wave. For the sums over the Fermi surface, the phonons and their coupling were interpolated onto a much denser mesh.", "Our own script gets the gap at 0 K, which is Δ and not 2Δ, from the isotropic transition by Mitrović's fit, the coherence length from that gap, and the penetration depth from λ and the plasma energy, as means over directions for a crystal without defects."], "caution": "Some of these results are doubtful; see the notes after them.", "values": {"electron_phonon_coupling_lambda": 0.38, "lambda_by_the_element_that_moves": {"Ti": 0.21, "C": 0.11, "N": 0.05}, "three_lowest_branches_share_of_lambda_percent": 23, "most_strongly_coupled_share_of_the_zone_that_gives_half_of_lambda_percent": 39, "superconducting_temperature_K": 0.53, "superconducting_temperature_at_other_mu_star_K": {"0.10": 1.4, "0.16": 0.14}, "superconducting_temperature_anisotropic_K": 0.57, "superconducting_temperature_by_mcmillans_formula_K": 0.62, "superconducting_temperature_by_allen_and_dynes_formula_K": 0.62, "superconducting_gap_meV": 0.08, "london_penetration_depth_nm": 43, "coherence_length_nm": 1300, "sommerfeld_coefficient_with_phonon_enhancement_mJ_per_K2_per_mol_of_formula_units": 4.8, "states_of_both_spins_at_fermi_level_per_eV_per_atom": 0.25, "plasma_energy_eV": 5.4, "root_mean_square_fermi_speed_1e6_m_per_s": 0.67, "coupling_weighted_logarithmic_mean_phonon_energy_meV": 46, "coupling_weighted_root_mean_square_phonon_energy_meV": 54, "lambda_times_mean_square_phonon_energy_meV2": 1100, "phonon_energy_below_which_half_of_lambda_lies_meV": 44, "highest_phonon_energy_meV": 91}, "structure": {"cell": {"a": 3.035, "b": 4.291, "c": 9.117}, "sites": [["Ti", "2a", 0, 0, 0], ["Ti", "4i", 0, 0, 0.3326], ["C", "4j", 0.5, 0, 0.1672], ["N", "2d", 0.5, 0, 0.5]], "relaxed_in": "r²SCAN", "starting_structure": "a calculated one from the Alexandria database"}, "ground_state": {"method": "r²SCAN", "program": "dft", "energy_above_hull_meV_per_atom": 0, "magnetic_order": "none"}, "notes_on_the_results": {"notes": ["The anisotropic transition temperature is from equations that let the gap vary over the Fermi surface, and follow the density of states away from the Fermi level. At a quarter of that temperature, the middle 90% of the states at the Fermi level have gaps of 0.064 to 0.106 meV, a spread of 50% of their mean. With a transition under 1 K, that spread is unsure, and isn't among the values.", "With an eighth of the points on the mesh for the Fermi surface, λ comes out within 1%, and the transition within 0.1 K. The full mesh's density of states is within 3% of the converged one. The phonons' own mesh wasn't refined. At q = (0, 0.5, 0.5) and q = (0.5, 0, 0.5) in the reciprocal axes of the cell that is given, where a distortion would double the primitive cell, the phonons are merely interpolated, so an instability there could be missed."]}, "run_times": {"this_property": ["r²SCAN single point, 2 runs (6 atoms): 6 s (144 k-points) and 8 s (1,536 k-points) on 4 vCPUs (Intel Xeon).", "r²SCAN relaxation (6 atoms, 576 k-points, 4 steps): 7 s on 4 vCPUs (Intel Xeon 6975P-C).", "r²SCAN DFPT electron–phonon coupling with its ground state, Boltzmann resistivity and Eliashberg equations (6 atoms, 864 k-points, 32-point q-mesh, 16,384-point fine k- and q-mesh): 31 min on 60 vCPUs (Intel Xeon).", "Together these used 31 vCPU-hours."]}}